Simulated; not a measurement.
{"formula": "C16H12Cd3N2O16", "space_group": "P-1", "property": "electric field gradients and quadrupole couplings", "method": {"name": "r²SCAN+rVV10", "program": "dft", "known_error": "In our tests on 74 crystals, 83 quadrupole couplings of various elements lay typically 10% from the measured ones, and within 25% four times in five, though small ones can be far off."}, "notes": ["The gradients are for atoms at rest. Vzz is the tensor's principal value of largest size. A coupling is the size of eQVzz/h, for the isotope's tabulated quadrupole moment Q (Stone, IAEA, INDC(NDS)-0833, 2021). A site's number counts its element's sites in the structure's order.", "Our tests had no ²H, and no ¹⁴N in a molecule. Where water or a CH₃, NH₃ or NH₄ group turns, a measured coupling is an average, and can be far smaller.", "The remaining notes are on the crystal's structure and ground state.", "The gap in r²SCAN+rVV10 is typically 20 to 30% too narrow, by our tests."], "caution": "Some of these results are doubtful; see the notes after them.", "values": {"sites": {"N": {"Vzz_1e21_V_per_m2": -7.55, "asymmetry": 0.24, "Vzz_axis": "at 60° to its shortest bond (to C)", "isotope": "14N", "quadrupole_coupling_size_MHz": 3.73, "highest_NQR_line_MHz": 3.03}, "H1": {"Vzz_1e21_V_per_m2": 3.16, "asymmetry": 0.15, "isotope": "2H", "quadrupole_coupling_size_MHz": 0.219, "highest_NQR_line_MHz": 0.172}, "H2": {"Vzz_1e21_V_per_m2": 2.73, "asymmetry": 0.02, "isotope": "2H", "quadrupole_coupling_size_MHz": 0.188, "highest_NQR_line_MHz": 0.142}, "H3": {"Vzz_1e21_V_per_m2": 3.19, "asymmetry": 0.12, "isotope": "2H", "quadrupole_coupling_size_MHz": 0.22, "highest_NQR_line_MHz": 0.172}, "H4": {"Vzz_1e21_V_per_m2": 2.7, "asymmetry": 0.04, "isotope": "2H", "quadrupole_coupling_size_MHz": 0.187, "highest_NQR_line_MHz": 0.142}, "H5": {"Vzz_1e21_V_per_m2": 3.08, "asymmetry": 0.13, "isotope": "2H", "quadrupole_coupling_size_MHz": 0.213, "highest_NQR_line_MHz": 0.166}, "H6": {"Vzz_1e21_V_per_m2": 3.17, "asymmetry": 0.1, "isotope": "2H", "quadrupole_coupling_size_MHz": 0.219, "highest_NQR_line_MHz": 0.17}, "Cd1": {"Vzz_1e21_V_per_m2": 9.38, "asymmetry": 0.82}, "Cd2": {"Vzz_1e21_V_per_m2": -6.04, "asymmetry": 0.59}, "C1": {"Vzz_1e21_V_per_m2": 3.61, "asymmetry": 0.23}, "C2": {"Vzz_1e21_V_per_m2": 3.58, "asymmetry": 0.15}, "C3": {"Vzz_1e21_V_per_m2": 3.66, "asymmetry": 0.18}, "C4": {"Vzz_1e21_V_per_m2": 3.56, "asymmetry": 0.21}, "C5": {"Vzz_1e21_V_per_m2": 2.54, "asymmetry": 0.77}, "C6": {"Vzz_1e21_V_per_m2": 3.57, "asymmetry": 0.21}, "C7": {"Vzz_1e21_V_per_m2": 2.41, "asymmetry": 0.76}, "C8": {"Vzz_1e21_V_per_m2": 3.63, "asymmetry": 0.28}, "O1": {"Vzz_1e21_V_per_m2": -12.1, "asymmetry": 0.74, "isotope": "17O", "quadrupole_coupling_size_MHz": 7.49, "highest_NQR_line_MHz": 2.07}, "O2": {"Vzz_1e21_V_per_m2": -13.5, "asymmetry": 0.45, "isotope": "17O", "quadrupole_coupling_size_MHz": 8.34, "highest_NQR_line_MHz": 2.41}, "O3": {"Vzz_1e21_V_per_m2": -12.1, "asymmetry": 0.65, "isotope": "17O", "quadrupole_coupling_size_MHz": 7.49, "highest_NQR_line_MHz": 2.1}, "O4": {"Vzz_1e21_V_per_m2": -14.3, "asymmetry": 0.5, "isotope": "17O", "quadrupole_coupling_size_MHz": 8.84, "highest_NQR_line_MHz": 2.54}, "O5": {"Vzz_1e21_V_per_m2": -13.2, "asymmetry": 0.57, "isotope": "17O", "quadrupole_coupling_size_MHz": 8.19, "highest_NQR_line_MHz": 2.33}, "O6": {"Vzz_1e21_V_per_m2": -11.1, "asymmetry": 0.65, "isotope": "17O", "quadrupole_coupling_size_MHz": 6.86, "highest_NQR_line_MHz": 1.92}, "O7": {"Vzz_1e21_V_per_m2": -10.3, "asymmetry": 0.96, "isotope": "17O", "quadrupole_coupling_size_MHz": 6.39, "highest_NQR_line_MHz": 1.7}, "O8": {"Vzz_1e21_V_per_m2": -11.0, "asymmetry": 0.73, "isotope": "17O", "quadrupole_coupling_size_MHz": 6.8, "highest_NQR_line_MHz": 1.88}}}, "structure": {"cell": {"a": 6.479, "b": 8.337, "c": 9.962, "alpha": 109.06, "beta": 98.72, "gamma": 98.85}, "sites": [["N", "2i", 0.3089, 0.1359, 0.5488], ["H", "2i", 0.0382, 0.3517, 0.1115], ["H", "2i", 0.1256, 0.7819, 0.6235], ["H", "2i", 0.2086, 0.7204, 0.9355], ["H", "2i", 0.2081, 0.8275, 0.2161], ["H", "2i", 0.4618, 0.2405, 0.1229], ["H", "2i", 0.5265, 0.6584, 0.984], ["Cd", "1a", 0, 0, 0], ["Cd", "2i", 0.428, 0.4363, 0.6734], ["C", "2i", 0.0845, 0.5884, 0.3354], ["C", "2i", 0.1583, 0.7814, 0.4109], ["C", "2i", 0.1711, 0.8588, 0.5591], ["C", "2i", 0.2178, 0.8844, 0.3321], ["C", "2i", 0.2508, 0.037, 0.6243], ["C", "2i", 0.2765, 0.1287, 0.7857], ["C", "2i", 0.2892, 0.0626, 0.4056], ["C", "2i", 0.3554, 0.1822, 0.3275], ["O", "2i", 0.0737, 0.7383, 0.9666], ["O", "2i", 0.0859, 0.4873, 0.6478], ["O", "2i", 0.2041, 0.515, 0.2565], ["O", "2i", 0.224, 0.0345, 0.8557], ["O", "2i", 0.3087, 0.1199, 0.1906], ["O", "2i", 0.3508, 0.2905, 0.8369], ["O", "2i", 0.4482, 0.6629, 0.8927], ["O", "2i", 0.4584, 0.3336, 0.4052]], "relaxed_in": "r²SCAN+rVV10", "starting_structure": "a measured one from the Crystallography Open Database"}, "ground_state": {"method": "r²SCAN+rVV10", "program": "dft", "energy_above_hull_meV_per_atom": 140, "magnetic_order": "none"}, "notes_on_the_results": {"notes": ["By Löwdin's projections, N's p orbital along the axis of Vzz holds 1.59 electrons, and the two across it 1.18 each on average. These counts move charge from anions to cations, so they compare only between sites with like neighbours, and to about 0.03 electron. In our tests such counts followed large changes of a gradient, but not always those of about 10%.", "Where the asymmetry is near 1, Vzz's sign and axis say little."]}, "run_times": {"this_property": ["r²SCAN+rVV10 single point with electric field gradients (49 atoms, 96 k-points): 31 s on 16 vCPUs (AMD EPYC).", "r²SCAN+rVV10 single point (49 atoms, 96 k-points): 44 s on 16 vCPUs (AMD EPYC).", "Together these used 20 vCPU-minutes."]}}